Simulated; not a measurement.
{"formula": "Tl2ReI2Cl4", "space_group": "C2/m", "property": "Bader charges", "method": {"name": "r²SCAN+rVV10, with Bader's analysis of the density", "program": "our DFT code", "known_error": "In our tests on over 100 crystals, our DFT code's and VASP's mean charges of an element differed by 0.01 e in the median, and by about 0.3 e at most, in perchlorates, where our DFT code's match a calculation with all the electrons."}, "notes": ["A Bader charge is not an oxidation state: in a salt it's usually smaller, and in an alloy it also counts how the atoms share the space.", "Our own script averages the atoms' charges, and gives any maximum of the density on a bond between two like atoms of a non-metal or metalloid to those atoms.", "The values leave out spin–orbit coupling.", "The remaining notes are on the crystal's structure and ground state.", "Without a U, the gap in r²SCAN+rVV10 of a compound with moments on an open d shell can be several times too narrow.", "With spin–orbit coupling a gap in r²SCAN+rVV10 is usually too narrow, so it needn't be nearer the real one than the gap without.", "The magnetic orders were compared without spin–orbit coupling, which is strong on Re, and can change which is lowest.", "r²SCAN+rVV10 can choose the wrong magnetic order, or give one to a crystal that really has none."], "values": {"mean_charges_e": {"Tl": 0.73, "Re": 1.56, "I": -0.34, "Cl": -0.58}, "mean_basin_volumes_Å3": {"Tl": 30.9, "Re": 14.4, "I": 39.6, "Cl": 28.4}}, "structure": {"cell": {"a": 12.802, "b": 7.081, "c": 7.187, "beta": 124.34}, "sites": [["Tl", "4i", 0.25, 0, 0.7942], ["Re", "2a", 0, 0, 0], ["I", "4i", 0.2555, 0, 0.3081], ["Cl", "8j", 0.0221, 0.2347, 0.7917]], "relaxed_in": "r²SCAN+rVV10", "starting_structure": "a calculated one from the Alexandria database"}, "ground_state": {"method": "r²SCAN+rVV10", "program": "our DFT code", "energy_above_hull_meV_per_atom": 16, "magnetic_order": "antiferromagnetic"}, "run_times": {"this_property": ["Our DFT code, r²SCAN+rVV10 single point with Bader charges (18 atoms, 72 k-points, spin-polarised): 62 s on 16 vCPUs (Intel Xeon)."]}}